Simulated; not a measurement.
{"formula": "UNi2Al3", "space_group": "P6/mmm", "property": "altermagnetism and spin splitting", "method": {"name": "r²SCAN", "program": "dft", "known_error": "Its classing of a given order agreed with a second analysis for all 137 antiferromagnets in our tests, so it is as sure as the calculated order and structure."}, "notes": ["These values belong to the calculated collinear order, which may well not be the real one, and another order would have others.", "The values leave out spin–orbit coupling.", "The remaining notes are on the crystal's structure and ground state.", "A partly filled 5f shell has several states in r²SCAN, and a calculation can end in one that is up to 0.1 eV per atom above the lowest, with another gap and another ranking of the magnetic orders. In our tests, r²SCAN's volumes for metals with moments on uranium ran from 4% too small to 7% too large.", "The moments on uranium are the spins alone, without the orbital moment, which opposes the spin and is usually as large or larger. The real moments on uranium, and their order, may be quite different, and in many such metals they vanish.", "DFT can miss strong correlation in the 5f bands of uranium, so the real states at the Fermi level may be quite different.", "r²SCAN can give a metal moments that are too large, or that the real one lacks, and can choose the wrong order."], "caution": "The crystal's structure or ground state is in some doubt; see the notes after the results.", "values": {"is_altermagnet": false, "largest_spin_moment_within_a_sphere_μB": 2.18}, "structure": {"cell": {"a": 5.192, "c": 4.024}, "sites": [["U", "1a", 0, 0, 0], ["Ni", "2c", "1/3", "2/3", 0], ["Al", "3g", 0.5, 0, 0.5]], "relaxed_in": "r²SCAN", "starting_structure": "a measured one from the Crystallography Open Database"}, "ground_state": {"method": "r²SCAN", "program": "dft", "energy_above_hull_meV_per_atom": 4, "magnetic_order": "antiferromagnetic"}, "notes_on_the_results": {"notes": ["In the calculated order, spins are opposed in all of the U–U pairs at 4.02 Å and in 2/3 at 5.19 Å. The real crystal's pattern can be another.", "It isn't an altermagnet, since a translation takes one spin's atoms to the other's, which makes the two spins' bands the same at every k-point. None of the orders that were searched is one.", "The remaining notes are on the crystal's structure and ground state.", "In its magnetic order, a distortion strains the crystal by up to 0.2%, which is averaged out in the structure that is given."]}}